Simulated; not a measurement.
{"formula": "CoSiF6", "space_group": "R-3", "property": "electric field gradients and quadrupole couplings", "method": {"name": "r²SCAN+U (U = 2.3 eV on Co)", "program": "dft", "known_error": "In our tests on 74 crystals, none a known magnet or with a U, 83 quadrupole couplings lay typically 10% from the measured ones, but small ones can be far off, and in four salts with nearly degenerate d orbitals Fe's Mössbauer splittings were mostly 1.6 to 3 times too large."}, "notes": ["The gradients are for atoms at rest. Vzz is the tensor's principal value of largest size. A coupling is the size of eQVzz/h, for the isotope's tabulated quadrupole moment Q (Stone, IAEA, INDC(NDS)-0833, 2021).", "The gradients are those of the magnetic state, whose order, uneven filling of the orbitals or slight distortion can give a site a gradient or an asymmetry that the structure's symmetry forbids. Where it makes a site's atoms differ, the largest is given. An NQR line leaves out the hyperfine field of that order, which would split it.", "The remaining notes are on the crystal's structure and ground state.", "In our tests on five chlorides and bromides, the gap in r²SCAN with a U was up to 1.5 eV too narrow. We have tested no fluoride, whose gap may be several eV too narrow.", "r²SCAN+U can choose the wrong magnetic order, or give one to a crystal that really has none."], "caution": "The crystal's structure or ground state is in some doubt; see the notes after the results.", "structure": {"cell": {"a": 4.904, "c": 12.834}, "sites": [["Co", "3a", 0, 0, 0], ["Si", "3b", 0, 0, 0.5], ["F", "18f", 0.0376, 0.4009, 0.2427]], "relaxed_in": "r²SCAN+U (U = 2.3 eV on Co)", "starting_structure": "a calculated one from the Alexandria database"}, "values": {"sites": {"Co": {"Vzz_1e21_V_per_m2": 8.9, "asymmetry": 0.0, "Vzz_axis": "along c", "isotope": "59Co", "quadrupole_coupling_size_MHz": 90.4, "highest_NQR_line_MHz": 19.4}, "Si": {"Vzz_1e21_V_per_m2": -0.107, "asymmetry": 0.0}, "F": {"Vzz_1e21_V_per_m2": 14.5, "asymmetry": 0.16}}}, "ground_state": {"method": "r²SCAN+U", "program": "dft", "energy_above_hull_meV_per_atom": 0, "magnetic_order": "antiferromagnetic", "kind_of_order_is_decided_in_this_method": false}, "notes_on_the_results": {"notes": ["By Löwdin's projections, Co's d orbitals hold 7.16 electrons, and dxy + dx²−y² − (dxz + dyz)/2 − dz² is +0.34, with z along the axis of Vzz. These counts move charge from anions to cations, so they compare only between sites with like neighbours, and to about 0.03 electron. A positive imbalance makes Vzz more positive, but uneven p orbitals, which aren't counted, often outweigh it.", "The remaining notes are on the crystal's structure and ground state.", "The magnetic order is undecided, since the lowest states are too close to rank with confidence.", "The electrons with a U may settle in several states, and this is the lowest that a search found in this cell."]}, "run_times": {"this_property": ["r²SCAN+U single point with electric field gradients (16 atoms, 256 k-points, spin-polarised): 11 s on 16 vCPUs (AMD EPYC).", "r²SCAN+U single point (16 atoms, 256 k-points, spin-polarised): 12 s on 16 vCPUs (AMD EPYC).", "Together these used 6.1 vCPU-minutes."]}}